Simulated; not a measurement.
{"formula": "C3H7O2N", "space_group": "P-1", "property": "effective masses", "method": {"name": "r²SCAN+rVV10 without spin–orbit coupling or phonons, as the bare bands' conductivity masses, averaged over each edge's carriers at 300 K", "program": "The DFT code and BoltzTraP2 26.3.1"}, "notes": ["A carrier's mass is the harmonic mean over directions.", "The distance to the next band is the least at one k-point, among the states within 0.1 eV of the edge.", "A density-of-states mass gives the effective density of states at 300 K, and can lie under the conductivity mass where a band isn't parabolic.", "Coordinates of k are in the reciprocal axes of the conventional cell.", "The remaining notes are on the crystal's structure and ground state.", "In a crystal of molecules, the gap in r²SCAN+rVV10 was typically 35 to 45% narrower than by G₀W₀ in our tests."], "caution": "Some of these results are doubtful; see the notes after them.", "structure": {"cell": {"a": 4.925, "b": 7.042, "c": 7.027, "alpha": 79.57, "beta": 72.49, "gamma": 77.51}, "sites": [["C", "2i", 0.0402, 0.2712, 0.3417], ["C", "2i", 0.0755, 0.2159, 0.8589], ["C", "2i", 0.173, 0.4075, 0.7622], ["H", "2i", -0.082, 0.2315, 0.0049], ["H", "2i", -0.0228, 0.1606, 0.7647], ["H", "2i", 0.2655, 0.0134, 0.4296], ["H", "2i", 0.2744, 0.4622, 0.855], ["H", "2i", 0.2613, 0.1073, 0.8823], ["H", "2i", 0.3252, 0.3965, 0.6138], ["H", "2i", 0.4692, 0.2007, 0.3275], ["O", "2i", 0.0837, 0.4525, 0.2583], ["O", "2i", 0.2023, 0.7754, 0.5977], ["N", "2i", 0.2857, 0.1473, 0.3481]], "relaxed_in": "r²SCAN+rVV10", "starting_structure": "a measured one from the Crystallography Open Database"}, "values": {"electron_mass_mₑ": 3.4, "electron_masses_by_direction_mₑ": {"at 21° from [1−10]": 2.3, "at 18° from [110]": 3.1, "at 16° from c": 7.9}, "electron_density_of_states_mass_mₑ": 5.8, "effective_density_of_conduction_states_at_300_K_per_cm3": 3.5e+20, "conduction_bottom_at": "near k = (−0.11, 0.02, 0.22)", "distance_to_the_next_conduction_band_eV": 0.08, "hole_mass_mₑ": 13, "hole_masses_by_direction_mₑ": {"at 6° from [111]": 9.2, "at 16° from [11−1]": 12, "at 26° from [1−10]": 26}, "hole_density_of_states_mass_mₑ": 11, "effective_density_of_valence_states_at_300_K_per_cm3": 8.8e+20, "valence_top_at": "zone-boundary point k = (0, 0.5, 0.5)", "distance_to_the_next_valence_band_eV": 0.03}, "ground_state": {"method": "r²SCAN+rVV10", "program": "dft", "energy_above_hull_meV_per_atom": 107, "magnetic_order": "none"}, "notes_on_the_results": {"notes": ["HSE06 puts the valence top near k = (−0.34, 0.06, 0.37), so the holes' masses may differ from these.", "The remaining notes are on the crystal's structure and ground state.", "Its volume ends 13% smaller and its cell's c ends 9% shorter than in the measured structure from which it began. The calculation leaves out thermal and zero-point expansion.", "Another structure of this formula, a measured one (COD 4501605) in space group Pna2_1, made of separate C₃H₇O₂N molecules whose atoms are bonded differently, lies 32 meV per atom below the crystal."], "on_the_method": {"known_error": "We have no test on crystals of molecules or on bands as narrow as its electrons' and holes', whose masses depend strongly on the functional, and whose real carriers often hop as small polarons."}}, "run_times": {"this_property": ["r²SCAN+rVV10 single point with band energies, 6 runs (26 atoms, 60 k-points): from 6 s (bands at 136 k-points) to 11 s (bands at 320 k-points) on 16 vCPUs (AMD EPYC), summing to 50 s.", "BoltzTraP2, band interpolation and Boltzmann transport (26 atoms, 6 bands, 596 irreducible k-points): 11 s on 4 vCPUs (AMD EPYC).", "Together these used 14 vCPU-minutes."]}}